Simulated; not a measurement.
{"formula": "NiSeO4·H2O", "space_group": "C2/c", "property": "orbital make-up of the electronic states", "method": {"name": "r²SCAN+U (U = 2.4 eV on Ni), with Löwdin's projections of the states", "program": "our DFT code", "known_error": "In our tests on eleven compounds of Cr to Ni, VASP's U, which acts on other orbitals than our DFT code's, gave the d states 1 to 9 points more of the valence edge, in one made the lowest empty state another band's, and moved the d states' centre up by up to 0.4 eV and the anion's p down by up to 0.6 in the five where those were compared, while another choice of orbitals often changes a share by 10 to 60% of itself."}, "notes": ["Our DFT code projects the states on free atoms' orbitals, made orthogonal by Löwdin's method, and our own script averages over energy, so counts and shares are approximate.", "A shell's centre is the mean energy of the middle 80% of its filled states, over all its element's atoms, and its marks are the means around their 10% and 90% points. Its count includes its share of the bonds, so a formally empty shell has one too.", "What a shell has below the lowest energy that is counted, as in the 2s bands of N, O and F, is left out, so its count can be short.", "Energies are from the valence-band top, and states are counted down to −12 eV. A shell may have gaps between its marks, so its centre is a mean and needn't be a level. Weight in a distant band can pull a mark far out, and the centre too.", "The U lowers the filled states of the shell that it acts on and raises the empty ones, so these figures depend on its size.", "The shares of the highest filled and the lowest empty state are means over any states that are degenerate with them. Those within 0.3 eV can differ, since a flatter band nearby can outweigh that state.", "These states are calculated without spin–orbit coupling, which would split Se 4p.", "The remaining notes are on the crystal's structure and ground state.", "In our tests on oxides of divalent Mn or Ni, the gap in r²SCAN with a U was mostly too narrow, by up to 1.8 eV.", "r²SCAN+U can choose the wrong magnetic order, or give one to a crystal that really has none."], "caution": "Some of these results are doubtful; see the notes after them.", "structure": {"cell": {"a": 6.925, "b": 8.039, "c": 7.558, "beta": 117.49}, "sites": [["Ni", "4a", 0, 0, 0], ["H", "8f", 0.1295, 0.1973, 0.2995], ["Se", "4e", 0, 0.6656, 0.25], ["O", "4e", 0, 0.1237, 0.25], ["O", "8f", 0.1229, 0.2165, 0.6523], ["O", "8f", 0.1851, 0.4489, 0.9256]], "relaxed_in": "r²SCAN+U (U = 2.4 eV on Ni)", "starting_structure": "a calculated one from the Materials Project"}, "values": {"filled_shells": {"Ni 3d": {"electrons_per_atom": 8.2, "centre_eV": -2.26, "lower_mark_eV": -4.9, "upper_mark_eV": -0.7}, "H 1s": {"electrons_per_atom": 0.4, "centre_eV": -7.49, "lower_mark_eV": -8.5, "upper_mark_eV": -4.3}, "Se 4p": {"electrons_per_atom": 1.4, "centre_eV": -5.76, "lower_mark_eV": -6.6, "upper_mark_eV": -2.8}, "O 2p": {"electrons_per_atom": 5.0, "centre_eV": -3.13, "lower_mark_eV": -7.1, "upper_mark_eV": -0.7}}, "shares_within_0.3_eV_of_the_valence_band_top_percent": {"O 2p": 72, "Ni 3d": 26, "the rest": 2}, "shares_within_0.3_eV_of_the_conduction_band_bottom_percent": {"O 2p": 27, "Ni 3d": 11, "H 1s": 6, "the rest": 56}, "shares_of_the_highest_filled_state_percent": {"O 2p": 77, "Ni 3d": 20, "the rest": 2}, "shares_of_the_lowest_empty_state_percent": {"O 2p": 25, "H 1s": 8, "Ni 3d": 3, "the rest": 64}}, "ground_state": {"method": "r²SCAN+U", "program": "our DFT code", "energy_above_hull_meV_per_atom": 0, "magnetic_order": "antiferromagnetic"}, "notes_on_the_results": {"notes": ["The rest of the states lies in shells that aren't named, such as most elements' outer s, or in no orbital, as between the atoms. At the conduction-band bottom it is so large that the named shells are a poor description. Most metals' empty p shells aren't projected on, so their neighbours' counts and shares take in part of that weight.", "The remaining notes are on the crystal's structure and ground state.", "Learned potentials relaxed some other structures of this formula and put them higher, and DFT didn't calculate them, so one may still be lower."]}, "run_times": {"this_property": ["Our DFT code, r²SCAN+U single point with density of states (36 atoms, 48 k-points, 567-point k-mesh for the density of states, spin-polarised): 2.0 min on 16 vCPUs (AMD EPYC)."]}}